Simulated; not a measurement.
{"title": "On bare rutile SnO₂(110), one Sn atom takes 3 OCH₃", "sort": "removal by an acid", "process": "A model of a step in thermal atomic layer etching. Materials and reagents are varied systematically, so this pair needn't be a known or workable etch.", "surface": "bare rutile SnO₂(110). The reacting atom is one of the top Sn atoms, chosen for its low coordination. It starts with 5 O as neighbours.", "notation": "Each energy is that of its equation's right side less the left, so it's negative where energy is released. What isn't in square brackets is a gas.", "series": [{"series": "On oxides, a metal atom takes 3 OCH₃", "what_changes": "the surface", "here": "bare rutile SnO₂(110)"}, {"series": "On the (110) face of a rutile dioxide, a metal atom takes 3 OCH₃", "what_changes": "the compound", "here": "SnO₂"}, {"series": "On bare rutile SnO₂(110), one Sn atom takes 3 of an anionic ligand", "what_changes": "the ligand", "here": "OCH₃"}, {"series": "On bare rutile SnO₂(110), one Sn atom takes one OCH₃ after another", "what_changes": "their number", "here": 3}], "method": {"slab": "The slab was cut from the bulk crystal, with 4 trilayers, of which the lowest 2 are held. Its back is bare and relaxed. For this record DFT relaxed all but the 72 held atoms of the slab's 144 (Sn₄₈O₉₆), in a periodic cell of 11.71 by 11.71 Å at 70° (1.29 nm²) that is 32.5 Å high.", "dft": "Plane-wave PAW DFT in our DFT code, with a cutoff of 570 eV (around which the plane waves fade out), the Γ point alone, Gaussian smearing of 0.02 eV and a dipole correction. Each gas is one molecule in a box, at the same cutoff. Structures were converged on r²SCAN+rVV10's own forces, to 0.03 eV/Å unless a doubt says otherwise, by our optimiser, in which a learned potential only chooses the next point. Each energy is then a single point with a search for lower electronic states, magnetic ones included. The values in HSE06-D3(BJ), rev-vdW-DF2, RPBE and ωB97M-V are such single points on r²SCAN+rVV10's structures, and not those methods' own minima or saddles. RPBE has no dispersion term, so can put a state that dispersion binds, as it does a large adsorbed molecule, far too high.", "search": "Each changed surface was searched with the potential PET-MAD-S 1.6, learned from r²SCAN without spin, with D3(BJ) added, in 528 relaxations from random starts, short hot dynamics, ligands placed anew, hops of anions and hops of protons. Only forms in which every ligand is whole and bonded to the reacting atom, and no other metal atom has moved by over 1.6 Å, were counted. Those counts include a deeper search, from new starts and with more moves of anions, for the surface with 2 OCH₃ on its Sn atom and 2 H on its O atoms and the surface with 3 OCH₃ on its Sn atom and 3 H on its O atoms. More starts were then made from these states' forms and their relatives' (with other ligands, or more or fewer, on this slab or a like one), and most were first relaxed and ranked with a second learned potential. Such a start led DFT to the given form of [the surface with 2 OCH₃ on its Sn atom and 2 H on its O atoms] and [the surface with 3 OCH₃ on its Sn atom and 3 H on its O atoms]. This record's counts and times leave out that ranking, and the starts that weren't kept. Molecules' shapes and spins were searched with the learned potential OrbMol-v2. DFT relaxed the lowest one or few of each, and its own lowest is given. A lower form may exist."}, "known_errors": ["This sort missed our check against whether acetylacetone etches oxide powders continuously, a little or not at all, which tests only an order. Over 9 cases, the energy of an atom's whole removal from one flat face in r²SCAN+rVV10 put 7 of 20 like pairs (35%) in the measured order, where the mark was 75% and chance gives 50%. So these energies alone don't tell which oxides an acid etches. No other acid was tested. Split afterwards, 4 of 6 pairs of one valence were right, but only 3 of the other 14. The likely reason is that these energies lack the entropy of the gas that is used up, and so favour a metal that takes more ligands.", "A search with twice the effort and another seed led DFT to a form of one of the changed surfaces over 0.1 eV lower in 11 of 46 repeated cases (by up to 1.33 eV). Those repeats were made without any deeper search. On halides, slabs with 1.5 to 2.1 times the atoms changed 12 cases' energies by 0.076 eV on average (2.1% of their mean size), and by at most 0.22. VASP, on the same structures and where it found the same total moments, changed 26 cases' energies by 0.035 eV on average (1.3% of their mean size), and by at most 0.18. A finer k-mesh changed 24 cases' energies by 0.007 eV on average (0.2% of their mean size), and by at most 0.08.", "With two or more ligands on the atom, one search alone can miss a far lower form. ", "Molecules and crystals passed our check of the changes between like cases, against measured or tabulated enthalpies, which include the vibrations that these energies lack. r²SCAN+rVV10's mean errors, with their shares of the enthalpies' mean size, were 0.17 eV (5%) for 19 sublimations of halides, 0.10 eV (9%) for 13 gaseous dimers and adducts, 0.31 eV (33%) for 9 gas reactions that each exchange two to four F for Cl (half of it from InF₃ alone) and 0.33 eV (35%) for 4 reactions that form gaseous acetylacetonates. In the first two groups its values mostly lie above the enthalpies. On r²SCAN+rVV10's structures the four shares were 4, 8, 50 and 52% in HSE06-D3(BJ); 11, 10, 39 and 46% in rev-vdW-DF2; 43, 42, 41 and 53% in RPBE; 4, 5, 35 and 24% in ωB97M-V.", "Energies are electronic ones, extrapolated to no smearing, with no zero-point, thermal or entropy terms and no spin–orbit coupling. They hold for this slab and coverage, and the slab's size wasn't varied for this case.", "These are differences between minima. No barrier was calculated, nor any decomposition of the ligands, and each gas is the one written molecule, though some would condense or form larger ones."], "doubts": ["Binding on this face changes with the number of layers. On the bare slab, split water is bound about 0.1 eV (6%) more weakly than with five or six."], "values": [{"quantity": "energy to take up the last ligand from its acid", "definition": "[the surface with 2 OCH₃ on its Sn atom and 2 H on its O atoms] + CH₃OH → [the surface with 3 OCH₃ on its Sn atom and 3 H on its O atoms]", "eV": {"r²SCAN+rVV10": -1.73, "HSE06-D3(BJ)": -1.62, "ωB97M-V": -1.8}}], "notes": ["In the search for the surface with 2 OCH₃ on its Sn atom and 2 H on its O atoms, the learned potential met a form 1.64 eV below the given one, in which a ligand broke up or bonded to another atom than a metal's, and which DFT didn't calculate. That form was passed over, so the state may be metastable.", "With 2 OCH₃, 1 of the surface's own O has changed site. That state's energy includes this, on which the methods can differ much.", "In the search for the surface with 3 OCH₃ on its Sn atom and 3 H on its O atoms, the learned potential met a form 0.98 eV below the given one, in which a ligand was no longer bonded to the reacting atom, and which DFT didn't calculate. That form was passed over, so the state may be metastable.", "With 3 OCH₃, the Sn atom has moved 5.7 Å from its site, and is already partly removed."], "states": {"about": "All of these are r²SCAN+rVV10's, unless a key names another method. An atom's number is its place in the cell, and a bonded neighbour is any atom within about 1.3 times the sum of the covalent radii. A slab's gap and edges are those of the whole thin slab at its k-points, surface states and underside included, so they aren't the material's own. The dipole is the whole cell's, and is positive where its positive end is on top. Numbers differ from state to state. Positions are those of the reacting atom, its ligands and their bonded neighbours, or of the atoms around a vacancy, with the vacuum along +z.", "each": [{"state": "the starting surface", "formula": "Sn₄₈O₉₆", "bonded_neighbours_Å": {"Sn116": "O104 1.98, O127 2.05, O128 2.05, O134 2.05, O133 2.05"}, "bonds_that_tie_it_to_the_surface_Å": {"Sn116": [1.98, 2.05, 2.05, 2.05, 2.05]}, "bader_charges_e": {"Sn116": 2.53}, "gap_eV": {"r²SCAN+rVV10": 1.44, "HSE06-D3(BJ)": 2.43}, "band_edges_from_the_vacuum_eV": {"r²SCAN+rVV10": {"highest_filled": -7.84, "lowest_empty": -6.4}, "HSE06-D3(BJ)": {"highest_filled": -8.65, "lowest_empty": -6.22}}, "dipole_e_Å": -0.02, "positions_Å": "O104 12.41 4.58 15.33; Sn116 12.40 4.58 17.31; O127 10.38 4.69 17.60; O128 13.00 6.52 17.60; O133 11.81 2.64 17.60; O134 14.43 4.48 17.60"}, {"state": "the surface with 2 OCH₃ on its Sn atom and 2 H on its O atoms", "formula": "Sn₄₈C₂H₈O₉₈", "other_starts_relaxed_by_dft_lie_higher_by_eV": [0.11], "bonded_neighbours_Å": {"Sn116": "O147 2.02, O134 2.06, O128 2.06, O104 2.07, O127 2.07, O152 2.31", "H145": "O143 1.00", "H146": "O133 0.97"}, "bonds_that_tie_it_to_the_surface_Å": {"Sn116": [2.06, 2.06, 2.07, 2.07]}, "ligands'_bonds_to_metal_atoms_Å": ["OCH₃: O147–Sn116 2.02", "OCH₃: O152–Sn115 2.14, O152–Sn116 2.31, O152–Sn121 2.29"], "rise_from_its_starting_place_Å": 0.18, "bader_charges_e": {"Sn116": 2.56, "O147": -1.19, "O152": -1.19, "sum over the ligands": -1.24}, "gap_eV": {"r²SCAN+rVV10": 1.38, "HSE06-D3(BJ)": 2.47}, "dipole_e_Å": 0.31}, {"state": "the surface with 3 OCH₃ on its Sn atom and 3 H on its O atoms", "formula": "Sn₄₈C₃H₁₂O₉₉", "other_starts_relaxed_by_dft_lie_higher_by_eV": [0.98], "bonded_neighbours_Å": {"Sn116": "O153 1.94, O158 2.08, O148 2.09, O141 2.11, O140 2.13, O131 2.17", "H145": "O143 0.97", "H146": "O133 0.97", "H147": "O104 0.98"}, "bonds_that_tie_it_to_the_surface_Å": {"Sn116": [2.11, 2.13, 2.17]}, "ligands'_bonds_to_metal_atoms_Å": ["OCH₃: O148–Sn116 2.09, O148–Sn119 2.12", "OCH₃: O153–Sn116 1.94", "OCH₃: O158–Sn116 2.08, O158–Sn120 2.10"], "rise_from_its_starting_place_Å": 2.33, "bader_charges_e": {"Sn116": 2.55, "O148": -1.22, "O153": -1.15, "O158": -1.23, "sum over the ligands": -1.83}, "gap_eV": {"r²SCAN+rVV10": 1.39, "HSE06-D3(BJ)": 2.4}, "band_edges_from_the_vacuum_eV": {"r²SCAN+rVV10": {"highest_filled": -6.54, "lowest_empty": -5.15}, "HSE06-D3(BJ)": {"highest_filled": -7.35, "lowest_empty": -4.95}}, "dipole_e_Å": 0.81, "positions_Å": "O104 12.41 4.57 15.37; Sn116 16.56 1.42 19.64; Sn119 16.26 -1.01 17.41; Sn120 18.96 0.87 17.42; O131 16.83 1.04 17.52; O133 11.82 2.51 17.77; O140 14.61 1.74 18.85; O141 16.91 3.36 18.87; O143 18.13 -3.63 18.90; H145 18.58 -4.22 19.52; H146 12.25 3.38 17.82; H147 12.10 5.09 16.14; O148 16.24 -0.64 19.50; C149 15.37 -1.34 20.41; H150 15.64 -1.06 21.43; H151 14.33 -1.08 20.22; H152 15.52 -2.41 20.27; O153 16.39 1.63 21.57; C154 15.74 2.80 22.06; H155 16.31 3.70 21.83; H156 15.67 2.69 23.15; H157 14.73 2.91 21.66; O158 18.59 0.96 19.49; C159 19.59 1.24 20.48; H160 20.38 0.49 20.39; H161 19.14 1.19 21.46; H162 20.00 2.25 20.32"}, {"state": "CH₃OH", "formula": "CH₄O", "bonded_neighbours_Å": {"H1": "O2 0.96"}, "bader_charges_e": {"H1": 0.56, "O2": -1.11}}]}, "run_times": ["r²SCAN+rVV10 relaxation in our DFT code, with the learned potential PET-MAD choosing the steps, 11 runs (144 to 162 atoms): 77 to 1,277 s each on 16 vCPUs (AMD EPYC, AMD EPYC 9755, Intel Xeon, Intel Xeon 6975P-C).", "r²SCAN+rVV10 single point in our DFT code, with a search for lower electronic states, 11 runs (144 to 162 atoms): 73 to 260 s each on 16 vCPUs (AMD EPYC, AMD EPYC 9755, Intel Xeon).", "search for low forms with the learned potential PET-MAD and D3(BJ), 7 runs (147 to 162 atoms): 1,113 to 3,839 s each on 16 vCPUs (AMD EPYC, Intel Xeon).", "search for low forms with the learned potential PET-MAD and D3(BJ) (144 atoms): 1,638 s on 32 vCPUs (Intel Xeon).", "rev-vdW-DF2 single point in our DFT code, with a search for lower electronic states, 3 runs (144 to 162 atoms): 55 to 173 s each on 16 vCPUs (AMD EPYC, AMD EPYC 9755).", "RPBE single point in our DFT code, with a search for lower electronic states, 3 runs (144 to 162 atoms): 53 to 113 s each on 16 vCPUs (AMD EPYC, AMD EPYC 9755).", "HSE06-D3(BJ) single point in our DFT code, with a search for lower electronic states (144 atoms): 14 s on one H200.", "ωB97M-V single point in our DFT code, with a search for lower electronic states (144 atoms): 31 s on one H200.", "HSE06-D3(BJ) single point in our DFT code, with a search for lower electronic states, 2 runs (156 to 162 atoms): 20 to 26 s each on one H100.", "ωB97M-V single point in our DFT code, with a search for lower electronic states, 2 runs (156 to 162 atoms): 42 to 54 s each on one H100.", "search for a molecule's low forms with the learned potential OrbMol-v2 (6 atoms): 9 s on 8 vCPUs (Intel Xeon).", "r²SCAN+rVV10 relaxation of a molecule in our DFT code, with the learned potential OrbMol-v2 choosing the steps (6 atoms): 14 s on 16 vCPUs (AMD EPYC).", "r²SCAN+rVV10 single point of a molecule in our DFT code, with a search for lower electronic states (6 atoms): 38 s on 8 vCPUs (AMD EPYC).", "rev-vdW-DF2 single point of a molecule in our DFT code, with a search for lower electronic states (6 atoms): 20 s on 8 vCPUs (AMD EPYC).", "RPBE single point of a molecule in our DFT code, with a search for lower electronic states (6 atoms): 15 s on 8 vCPUs (AMD EPYC).", "HSE06-D3(BJ) single point of a molecule in our DFT code, with a search for lower electronic states (6 atoms): 24 s on 8 vCPUs (AMD EPYC).", "ωB97M-V single point of a molecule in our DFT code, with a search for lower electronic states (6 atoms): 80 s on 8 vCPUs (AMD EPYC)."]}